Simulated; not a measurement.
{"formula": "MnSb4Se7", "space_group": "Cm", "property": "electric field gradients and quadrupole couplings", "method": {"name": "r²SCAN+rVV10", "program": "dft", "known_error": "In our tests on 74 crystals, none a known magnet or with a U, 83 quadrupole couplings lay typically 10% from the measured ones, but small ones can be far off, and in four salts with nearly degenerate d orbitals Fe's Mössbauer splittings were mostly 1.6 to 3 times too large."}, "notes": ["The gradients are for atoms at rest. Vzz is the tensor's principal value of largest size. A coupling is the size of eQVzz/h, for the isotope's tabulated quadrupole moment Q (Stone, IAEA, INDC(NDS)-0833, 2021). A site's number counts its element's sites in the structure's order.", "Spin–orbit coupling is left out, which can move the gradients at and beside Sb. In our tests it moved some heavy elements' by next to nothing, and Bi's in Bi₂Se₃ by over half.", "The gradients are those of the magnetic state, whose order, uneven filling of the orbitals or slight distortion can give a site a gradient or an asymmetry that the structure's symmetry forbids. Where it makes a site's atoms differ, the largest is given. An NQR line leaves out the hyperfine field of that order, which would split it.", "The remaining notes are on the crystal's structure and ground state.", "A non-collinear magnetic order, of which none was calculated, may be lower.", "Without a U, the gap in r²SCAN+rVV10 of a compound with moments on an open d shell can be several times too narrow.", "With spin–orbit coupling a gap in r²SCAN+rVV10 is usually too narrow, so it needn't be nearer the real one than the gap without.", "r²SCAN+rVV10 can choose the wrong magnetic order, or give one to a crystal that really has none."], "caution": "The crystal's structure or ground state is in some doubt; see the notes after the results.", "structure": {"cell": {"a": 13.279, "b": 4.002, "c": 12.517, "beta": 103.85}, "sites": [["Mn", "2a", 0, 0, 0], ["Sb", "2a", 0.1147, 0, 0.4419], ["Sb", "2a", 0.2627, 0, 0.8632], ["Sb", "2a", 0.4195, 0, 0.5733], ["Sb", "2a", 0.7468, 0, 0.1614], ["Se", "2a", 0.0771, 0, 0.6413], ["Se", "2a", 0.1196, 0, 0.1985], ["Se", "2a", 0.3836, 0, 0.0632], ["Se", "2a", 0.4634, 0, 0.3776], ["Se", "2a", 0.6294, 0, 0.9592], ["Se", "2a", 0.7768, 0, 0.4673], ["Se", "2a", 0.8795, 0, 0.803]], "relaxed_in": "r²SCAN+rVV10", "starting_structure": "a calculated one from the Alexandria database"}, "values": {"sites": {"Mn": {"Vzz_1e21_V_per_m2": -3.81, "asymmetry": 0.02, "isotope": "55Mn", "quadrupole_coupling_size_MHz": 30.4, "highest_NQR_line_MHz": 9.12}, "Sb1": {"Vzz_1e21_V_per_m2": -5.85, "asymmetry": 0.06, "Vzz_axis": "at 21° to its shortest bond (to Se)", "isotope": "121Sb", "quadrupole_coupling_size_MHz": 76.8, "highest_NQR_line_MHz": 23.0}, "Sb2": {"Vzz_1e21_V_per_m2": -11.5, "asymmetry": 0.05, "Vzz_axis": "at 28° to its shortest bond (to Se)", "isotope": "121Sb", "quadrupole_coupling_size_MHz": 151, "highest_NQR_line_MHz": 45.3}, "Sb3": {"Vzz_1e21_V_per_m2": -7.2, "asymmetry": 0.02, "Vzz_axis": "towards a neighbouring Se", "isotope": "121Sb", "quadrupole_coupling_size_MHz": 94.5, "highest_NQR_line_MHz": 28.4}, "Sb4": {"Vzz_1e21_V_per_m2": -16.0, "asymmetry": 0.15, "Vzz_axis": "at 29° to its shortest bond (to Se)", "isotope": "121Sb", "quadrupole_coupling_size_MHz": 209, "highest_NQR_line_MHz": 62.5}, "Se1": {"Vzz_1e21_V_per_m2": 8.13, "asymmetry": 0.75}, "Se2": {"Vzz_1e21_V_per_m2": -18.4, "asymmetry": 0.24}, "Se3": {"Vzz_1e21_V_per_m2": 16.0, "asymmetry": 0.45}, "Se4": {"Vzz_1e21_V_per_m2": 11.3, "asymmetry": 0.17}, "Se5": {"Vzz_1e21_V_per_m2": 20.6, "asymmetry": 0.32}, "Se6": {"Vzz_1e21_V_per_m2": -25.2, "asymmetry": 0.08}, "Se7": {"Vzz_1e21_V_per_m2": -20.6, "asymmetry": 0.27}}}, "ground_state": {"method": "r²SCAN+rVV10", "program": "dft", "energy_above_hull_meV_per_atom": 21, "magnetic_order": "antiferromagnetic"}, "notes_on_the_results": {"notes": ["By Löwdin's projections, Sb2's p orbital along the axis of Vzz holds 0.88 electrons, and the two across it 0.79 each on average; Sb3's p orbital along the axis of Vzz holds 0.85 electrons, and the two across it 0.81 each on average; Sb4's p orbital along the axis of Vzz holds 0.91 electrons, and the two across it 0.78 each on average. These counts move charge from anions to cations, so they compare only between sites with like neighbours, and to about 0.03 electron. In our tests an imbalance of under 0.2 electron followed the gradient poorly.", "The remaining notes are on the crystal's structure and ground state.", "The ground state's band edges weren't searched for again with spin–orbit coupling, so its gap with that may be too wide."]}, "run_times": {"this_property": ["r²SCAN+rVV10 single point with electric field gradients (24 atoms, 60 k-points, spin-polarised): 89 s on 16 vCPUs (AMD EPYC).", "r²SCAN+rVV10 single point (24 atoms, 60 k-points, spin-polarised): 1.7 min on 16 vCPUs (AMD EPYC).", "Together these used 51 vCPU-minutes."]}}